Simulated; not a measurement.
{"film": "amorphous In–Ga–Zn oxide (In:Ga:Zn = 1:1:4)", "defect": "an oxygen vacancy", "method": "Plane-wave PAW DFT in VASP 6.6.1, with the potentials In_d, Ga_d_GW, Zn, O and H, at 450 eV, in a periodic amorphous cell of about 72 metal atoms, made self-consistent at the one k-point (¼, ¼, ¼). Each run begins with a rough one in PBEsol, which in a charged cell gives a BRMIX warning, as it starts from neutral atoms. Every run is a single point at a structure that r²SCAN relaxed in our DFT code, in a cell that a learned potential had quenched. A defect's structure is a minimum from a search about one site. It needn't be the lowest there, nor its charge the stable one. The cell has one defect for about 100 O, and a uniform background cancels any charge. Its O are matched to the perfect film's by the least movement, which also names any vacant site, and a distance from the defect is from the nearest of that site and its H. r²SCAN and LAK are meta-GGAs, and HSE06 is a screened hybrid. A quadrupole coupling, as NMR sees it, is C_Q = eQV_zz/h, where V_zz is the largest principal value in size of the electric field gradient at the nucleus, with the atoms at rest and no spin. η is that tensor's asymmetry, from 0 to 1, and near 1 the sign of C_Q means little. Q is 2.85783 for ²H, −25.58 for ¹⁷O, 772 for ¹¹⁵In, 107 for ⁷¹Ga and 122 for ⁶⁷Zn, in mb (Pyykkö, Mol. Phys. 116, 1328, 2018), the last good to 8%. The cores are frozen, so their polarisation is left out. The atoms described are any H, any hydroxyl's O, the nearest metal to any H on metal and, where electrons are trapped, the nearby metal or pair of metals whose spheres gain most s electrons in r²SCAN. Beside an H, those must also match the metals that hold the electrons in our DFT code. If that leaves no O or no metal, the most changed one is added, which is that within 4 Å whose 1s level the defect moves most, up or down. In, Ga and Zn count as bonded to O within 2.65, 2.35 and 2.5 Å, and to H within 2.45, 2.2 and 2.25, and H to O within 1.3.", "film's_making": "The film is modelled by 6 cubic, periodic and stoichiometric cells of 156 atoms, with no surface and no hydrogen of their own. A learned potential cooled each from a melt, at 10 K/ps from 1,900 to 700 K, at no pressure. 2 more of this film's cells were dropped for beginning to crystallise. r²SCAN relaxed the cells to zero pressure, though a cube keeps a shear stress of about 1 GPa, and aged them: it put a vacancy (neutral, and +2) or a proton at each O, or a hydride beside each metal atom, relaxed, undid that and relaxed again, and kept any form that was over 0.04 eV lower with no O–O or metal–metal bond. A wider search can still find lower ones. A sputtered or ALD film isn't made so, and its structure may differ.", "known_errors": "Against PySCF's r²SCAN with all electrons in 11 small molecules, the gradients at In, Ga and Zn were on average 10 to 12% too small with the usual potentials, and 2 to 4% with semicore ones, which free the next s and p shells. With either they were about 4% too small at O, and 3% too large at H. In four cells of amorphous InGaZnO₄, semicore potentials raised In's by 10%, Ga's by 9% and Zn's by 4%. No value here is corrected for that. In five defects' cells with the usual potentials, a cutoff of 600 eV or four k-points moved an element's in r²SCAN by under 1% on average. No larger cell was tried, and no second code has repeated a film.", "lab_check": "Against seven measured couplings of Zn, Ga and O in crystalline oxides and hydroxides, r²SCAN's median miss was 20%, which misses our bar of 15%, LAK's 20% and HSE06's 18%. r²SCAN's were 20 to 26% too small at three Ga, 43% at the one Zn, and up to 17% too large at three O. With semicore potentials, which we tried afterwards, its median miss was 18%. We found none at In or H, or in a film.", "series": "Quadrupole couplings: oxygen vacancies in amorphous In–Ga–Zn oxide (In:Ga:Zn = 1:1:4)", "cell": {"name": "cell 6, site 108", "atoms_with_no_defect": "In12 Ga12 Zn48 O84", "side_Å": 12.51, "film's_density_g/cm³": 5.7}, "charge": "0", "metals_about_the_vacant_site_in_the_perfect_film": "InZn2", "atoms_within_4_Å_of_the_defect_or_described_below,_by_their_numbers_in_this_cell,_xyz_in_Å": "the vacant site: 0.00 0.00 0.00; Zn 70: -1.37 -0.28 0.80; Zn 45: 0.57 -1.63 -0.10; In 9: -0.34 0.42 -1.70; O 101: 1.48 1.53 -1.57; O 111: 2.12 -1.26 1.11; O 135: -0.37 -0.64 2.65; Zn 29: 1.16 2.60 0.00; O 82: -2.54 1.26 0.91; In 1: 1.57 0.22 2.54; O 151: 1.93 -1.80 -1.49; O 79: -2.54 -1.84 0.99; O 76: 2.33 1.86 1.44; O 127: -1.90 1.74 -2.10; O 91: -0.55 3.33 0.49; O 116: -0.24 -3.46 -0.13; Zn 27: -2.14 2.72 -0.42; O 85: 0.01 -0.49 -3.51; Ga 16: 3.30 -1.62 -0.27; Zn 43: -0.90 3.08 2.32; Zn 68: -2.20 -3.29 -0.30", "nuclei": [{"nucleus": "¹⁷O of atom 101", "is": "the most changed O within 4 Å", "neighbours_(and_how_many_O_each_metal_has)": "Ga at 1.86 Å (4 O), Zn at 1.93 Å (4 O), In at 2.13 Å (3 O)", "from_the_defect_Å": 2.64, "in_the_perfect_film": "Ga at 1.90 Å (4 O), Zn at 2.03 Å (4 O), Zn at 2.14 Å (4 O), In at 2.17 Å (4 O)", "moved_from_there_Å": 0.44, "in_the_perfect_film_in_r²SCAN": {"C_Q_MHz": 3.64, "η": 0.3}, "C_Q_MHz": {"r²SCAN": 4.25, "LAK": 3.91, "HSE06": 4.42}, "η": {"r²SCAN": 0.72, "LAK": 0.75, "HSE06": 0.73}}, {"nucleus": "¹¹⁵In of atom 9", "is": "a metal with a share of the trapped electrons", "neighbours": "O at 2.06, 2.09 and 2.13 Å; nearest metal Zn at 2.76 Å", "from_the_defect_Å": 1.78, "in_the_perfect_film": "O at 2.01, 2.05, 2.07 and 2.17 Å; nearest metal Zn at 2.96 Å", "moved_from_there_Å": 0.5, "s_electrons_gained_in_r²SCAN": 0.08, "in_the_perfect_film_in_r²SCAN": {"C_Q_MHz": 280, "η": 0.42}, "C_Q_MHz": {"r²SCAN": -151, "LAK": -165, "HSE06": -166}, "η": {"r²SCAN": 0.98, "LAK": 0.87, "HSE06": 0.94}}, {"nucleus": "⁶⁷Zn of atom 70", "is": "a metal with a share of the trapped electrons", "neighbours": "O at 1.94, 1.96 and 2.13 Å; nearest metal Zn at 2.53 Å", "from_the_defect_Å": 1.61, "in_the_perfect_film": "O at 1.91, 1.92, 1.95 and 2.09 Å; nearest metal Zn at 3.00 Å", "moved_from_there_Å": 0.42, "s_electrons_gained_in_r²SCAN": 0.05, "in_the_perfect_film_in_r²SCAN": {"C_Q_MHz": 22.8, "η": 0.21}, "C_Q_MHz": {"r²SCAN": 14.3, "LAK": 14.7, "HSE06": 14.9}, "η": {"r²SCAN": 0.47, "LAK": 0.4, "HSE06": 0.44}}], "other_atoms_within_4_Å": {"columns": "the atom (and its neighbours), its distance from the defect in Å, C_Q in MHz in the perfect film in r²SCAN, the same here in r²SCAN, LAK and HSE06, and η here in r²SCAN", "rows": ["Zn 45 (3 O, was 4 O) 1.73 20.8 9.7 9.9 9.8 0.98", "O 111 (InGaZn, was InGa2Zn) 2.70 2.49 4.19 3.93 4.36 0.76", "O 135 (In2Zn2) 2.75 2.77 2.90 2.74 3.06 0.20", "Zn 29 (4 O) 2.85 -18.6 -15.2 -15.4 -16.0 0.60", "O 82 (GaZn2) 2.98 4.74 4.38 4.08 4.57 0.54", "In 1 (5 O) 2.99 -276 197 194 209 0.31", "O 151 (GaZn2) 3.03 4.39 4.36 4.06 4.54 0.46", "O 79 (InZn3) 3.29 -1.90 -1.26 -1.27 -1.31 0.61", "O 76 (In2Zn2) 3.31 -2.42 -1.83 -1.73 -1.92 0.49", "O 127 (InZn2) 3.33 -4.74 -3.38 3.08 -3.60 0.99", "O 91 (Zn4) 3.41 2.01 1.84 1.81 1.86 0.30", "O 116 (Zn4) 3.47 1.17 -0.96 -0.97 -0.97 0.76", "Zn 27 (4 O) 3.48 11.6 14.9 15.2 15.2 0.50", "O 85 (InGaZn) 3.54 5.06 4.62 4.25 4.87 0.86", "Ga 16 (4 O) 3.69 14.6 12.0 11.9 12.5 0.20", "Zn 43 (4 O) 3.96 -30.1 -33.2 -33.6 -34.9 0.65", "Zn 68 (4 O) 3.97 12.6 -12.4 -12.6 -12.9 0.95"]}, "run_times": ["r²SCAN ground state, with core levels and field gradients, in VASP, 2 runs (155 to 156 atoms): 657 to 728 s each on 16 vCPUs (AMD EPYC, Intel Xeon).", "LAK ground state, with core levels and field gradients, in VASP (155 atoms): 550 s on 16 vCPUs (Intel Xeon).", "HSE06 ground state, with core levels and field gradients, in VASP (155 atoms): 3,205 s on 16 vCPUs (Intel Xeon)."]}